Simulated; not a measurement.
{"formula": "SrMg2Bi2", "space_group": "P-3m1", "property": "large polarons", "method": {"name": "r²SCAN+rVV10, by Fröhlich's model and Feynman's solution of it, from the band masses, the Born charges and the vibrations at Γ, with the response to a field in r²SCAN", "program": "dft", "known_error": "In our tests on six simple semiconductors and halides, the electrons' coupling lay within 20% of the value that follows from measurements in five (listed by Devreese, arXiv:cond-mat/0004497) and was half of it in CuCl (whose measured phonon we took from memory), and holes, edges of d or f bands and compounds of Pb, Bi or Po weren't tested."}, "notes": ["Spin–orbit coupling is left out. Where the edge is made of the p, d or f levels of Bi, it can change a mass severalfold, and the other values change with the mass.", "Masses are in electron masses, at the polar phonons' energy from each band edge, and α is the Fröhlich coupling. The model leaves out short-range forces, which can trap a carrier whatever its α.", "The remaining notes are on the crystal's structure and ground state.", "The ground state's two gaps alone don't show whether spin–orbit coupling has inverted the bands.", "Without spin–orbit coupling, the gap in r²SCAN+rVV10 of a compound of Pb, Bi or Po can be far wider than the real one, as it is in PbTe and Bi₂Te₃.", "With spin–orbit coupling a gap in r²SCAN+rVV10 is usually too narrow, unless the bands are inverted, so it needn't be nearer the real one than the gap without."], "caution": "Some of these results are doubtful; see the notes after them.", "values": {"electron_frohlich_coupling": 0.224, "electron_polaron_binding_meV": 4.8, "electron_polaron_mass_m_e": 0.073, "hole_frohlich_coupling": 0.501, "hole_polaron_binding_meV": 11, "hole_polaron_mass_m_e": 0.44, "mean_longitudinal_polar_phonon_meV": 21}, "structure": {"cell": {"a": 4.798, "c": 7.936}, "sites": [["Sr", "1a", 0, 0, 0], ["Mg", "2d", "1/3", "2/3", 0.3743], ["Bi", "2d", "1/3", "2/3", 0.7467]], "relaxed_in": "r²SCAN+rVV10", "starting_structure": "a calculated one from the Materials Project"}, "ground_state": {"method": "r²SCAN+rVV10", "program": "dft", "energy_above_hull_meV_per_atom": 0, "magnetic_order": "none"}, "notes_on_the_results": {"notes": ["ε∞ is 10.23 and ε₀ is 15.5, and 1/ε∞ − 1/ε₀, as a mean over directions, is 0.0330. The longitudinal polar modes that screen most lie between 13 and 30 meV.", "Electrons, at Γ: the conductivity mass is 0.070, and α uses ⟨√m⟩² = 0.071. Summed over the polar modes, α is 0.22, and with a mean phonon of 21 meV the length √(ħ/2mω) is 50.3 Å. The polaron is bound by 4.8 meV, and its mass is 0.073. Another valley, 0.06 eV further from the gap, is left out.", "Holes, at Γ: the conductivity mass is 0.40, and α uses ⟨√m⟩² = 0.35, over 3 bands. Summed over the polar modes, α is 0.50, and with a mean phonon of 21 meV the length √(ħ/2mω) is 22.6 Å. The polaron is bound by 10.7 meV, and its mass is 0.44. By direction and band, the masses run from about 0.061 to 1.1 or more, so one mass stands for them only roughly.", "With so narrow a calculated gap, ε∞ and a light band's mass can be far off, and the polarons' values with them.", "Spin–orbit coupling more than halves the gap in r²SCAN+rVV10, so these values, which leave it out, may be far off."]}, "run_times": {"this_property": ["r²SCAN+rVV10 finite-difference Γ-point phonons with their ground state (5 atoms, 196 k-points): 38 s on 16 vCPUs (AMD EPYC).", "r²SCAN DFPT permittivity and Born charges with their ground state (5 atoms, 196 k-points, 1,568-point k-mesh for the field's response in a reduced basis): 99 s on 16 vCPUs (AMD EPYC).", "r²SCAN+rVV10 single point with band energies, 4 runs (5 atoms, 75 k-points): from 4 s (bands at 6 k-points) to 7 s (bands at 56 k-points) on 4 vCPUs (AMD EPYC), summing to 19 s.", "Together these used 38 vCPU-minutes."]}}